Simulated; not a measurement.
{"formula": "C12H16Br2N2Na2O7S2", "space_group": "C2", "property": "Seebeck coefficient against doping and temperature", "of": {"carriers": "holes"}, "method": {"name": "Boltzmann equation at a constant relaxation time, on r²SCAN's bands with spin–orbit coupling and without rVV10", "program": "The DFT code and BoltzTraP2 26.3.1", "known_error": "In our only tests with gaps over 1 eV in r²SCAN, on three oxides and TiCoSb, whose gaps reach 2.2 eV, it fell short of all 14 measured coefficients, typically by a third. Our checks add no k-points between the lines that a note describes, so a value can occasionally be off by several times what they show, above all where many bands cross near an edge, as in a supercell."}, "notes": ["Each mass is that of one parabolic band with as many holes and the same conductivity or Seebeck coefficient.", "The values without an axis are for grains of all orientations side by side. In so low a symmetry the axes are the conductivity's principal ones, which are found anew at each doping and temperature.", "While one sign of carrier conducts, the coefficient depends on how the relaxation time changes with energy, and not on its length. The second set of values has scattering in proportion to the density of states, which in doped crystals missed measurements by more, nearly always falling short, and sometimes had the wrong sign.", "The highest power factor is sought among the dopings of 10¹⁷ to 10²¹ per cm³ that give the coefficient the carriers' own sign, and leave the Fermi level within 0.5 eV of the gap.", "Doping only moves the Fermi level in the static crystal's bands, which is crude at 10²¹ per cm³. Phonon drag and polarons are left out, and whether the crystal can be so doped or so heated isn't calculated.", "The remaining notes are on the crystal's structure and ground state.", "The gap in r²SCAN+rVV10 is typically 20 to 30% too narrow, by our tests."], "caution": "Some of these results are doubtful; see the notes after them.", "structure": {"cell": {"a": 10.14, "b": 6.647, "c": 14.573, "beta": 106.31}, "sites": [["Na", "4c", 0.1326, 0.0007, 0.9574], ["C", "4c", 0.0638, 0.1669, 0.3117], ["C", "4c", 0.0651, 0.073, 0.3969], ["C", "4c", 0.1849, 0.1796, 0.2848], ["C", "4c", 0.1932, 0.5042, 0.5734], ["C", "4c", 0.1926, 0.6, 0.6583], ["C", "4c", 0.1867, -0.0088, 0.4545], ["O", "2a", 0, 0.7383, 0], ["O", "4c", 0.0951, 0.1418, 0.1002], ["O", "4c", 0.1907, 0.334, 0.9203], ["O", "4c", 0.1851, 0.8179, 0.8322], ["N", "4c", 0.0789, 0.4768, 0.1583], ["H", "4c", 0.0337, 0.6457, 0.054], ["H", "4c", 0.0311, 0.227, 0.7344], ["H", "4c", -0.0299, 0.0618, 0.4167], ["H", "4c", 0.0998, 0.4382, 0.5284], ["H", "4c", 0.0994, 0.6127, 0.6806], ["H", "4c", 0.103, 0.4017, 0.8897], ["H", "4c", 0.1889, 0.9157, 0.5208], ["H", "4c", 0.2431, 0.3435, 0.8743], ["S", "4c", 0.1746, 0.2839, 0.1709], ["Br", "4c", 0.1598, 0.6704, 0.2537]], "relaxed_in": "r²SCAN+rVV10", "starting_structure": "a measured one from the Crystallography Open Database"}, "values": {"net_doping_per_cm3": [1e+18, 1e+19, 1e+20, 1e+21], "seebeck_coefficient_microvolt_per_K": {"300 K": [780, 581, 382, 175], "600 K": [782, 583, 384, 176], "900 K": [782, 584, 384, 176]}, "seebeck_coefficient_with_scattering_by_density_of_states_microvolt_per_K": {"300 K": [783, 585, 386, 181], "600 K": [786, 588, 388, 181], "900 K": [786, 588, 388, 181]}, "seebeck_coefficient_by_axis_microvolt_per_K": {"best conducting": {"300 K": [780, 582, 383, 176], "600 K": [782, 584, 384, 176], "900 K": [782, 583, 384, 176]}, "second": {"300 K": [771, 572, 373, 168], "600 K": [779, 581, 382, 174], "900 K": [781, 583, 384, 176]}, "third": {"300 K": [788, 589, 390, 184], "600 K": [787, 588, 389, 181], "900 K": [785, 586, 387, 179]}}, "conductivity_over_relaxation_time_1e18_per_ohm_m_s": {"300 K": [0.00067, 0.0067, 0.066, 0.6], "600 K": [0.00037, 0.0037, 0.037, 0.33], "900 K": [0.00026, 0.0026, 0.025, 0.23]}, "conductivity_over_relaxation_time_by_axis_1e18_per_ohm_m_s": {"best conducting": {"300 K": [0.0017, 0.017, 0.17, 1.5], "600 K": [0.00095, 0.0095, 0.094, 0.85], "900 K": [0.00065, 0.0065, 0.064, 0.58]}, "second": {"300 K": [0.0002, 0.002, 0.02, 0.18], "600 K": [0.00011, 0.0011, 0.011, 0.097], "900 K": [7.5e-05, 0.00075, 0.0074, 0.066]}, "third": {"300 K": [0.0001, 0.001, 0.01, 0.094], "600 K": [6.1e-05, 0.00061, 0.006, 0.055], "900 K": [4.2e-05, 0.00042, 0.0042, 0.038]}}, "fermi_level_below_the_valence_band_top_eV": {"300 K": [-0.2, -0.14, -0.08, -0.02], "600 K": [-0.43, -0.32, -0.2, -0.07], "900 K": [-0.67, -0.49, -0.31, -0.12]}, "conductivity_mass_in_electron_masses": {"300 K": [42, 42, 43, 47], "600 K": [76, 76, 76, 85], "900 K": [110, 110, 110, 120]}, "seebeck_mass_in_electron_masses": {"300 K": [9.2, 9.2, 9.0, 7.7], "600 K": [4.7, 4.7, 4.6, 3.9], "900 K": [3.1, 3.1, 3.1, 2.6]}, "highest_power_factor_over_relaxation_time_1e10_W_per_m_K2_s": {"300 K": 1.9, "600 K": 1.1, "900 K": 0.73}, "doping_at_that_power_factor_per_cm3": {"300 K": 7e+20, "600 K": 7e+20, "900 K": 7e+20}, "seebeck_coefficient_at_that_power_factor_microvolt_per_K": {"300 K": 204, "600 K": 206, "900 K": 206}, "gap_of_these_bands_eV": 3.51}, "ground_state": {"method": "r²SCAN+rVV10", "program": "dft", "energy_above_hull_meV_per_atom": 292, "magnetic_order": "none"}, "notes_on_the_results": {"notes": ["The holes are so heavy that they may hop rather than move in bands, which the calculation assumes.", "The bands have a gap of 3.51 eV, against a gap of 3.53 eV without spin–orbit coupling.", "The sums count the calculated bands' states within 1.2 eV of the band edges, with BoltzTraP2's limit on the Fermi function's argument (fd._FD_XMAX) set to 60. For the second set, our script finds the mean squared velocity at each energy in bins of 0.005 meV, on up to eight randomly shifted k-meshes.", "BoltzTraP2 interpolated the bands from 543 k-points that symmetry leaves distinct, and misses further points near the edges by about 1 meV. The crystal's lattice planes lie up to 14.0 Å apart, so each k-point near a band edge was put on a line of 16 across the zone, at right angles to those planes. As a check, the sums were repeated with lines of half as many, and with a Fourier series that is smoother from one line to the next, each time with other random shifts. That changes the given tables of Seebeck coefficients and conductivities by 2% or less, with a coefficient's size taken as at least 86 μV/K and at most 500.", "The remaining notes are on the crystal's structure and ground state.", "Its volume ends 8% smaller than in the measured structure from which it began. The calculation leaves out thermal and zero-point expansion."]}, "run_times": {"this_property": ["r²SCAN single point (43 atoms, 24 k-points): 23 s on 4 vCPUs (AMD EPYC).", "r²SCAN single point (43 atoms, 100 k-points): 25 s on 16 vCPUs (AMD EPYC).", "r²SCAN single point with band energies, 2 runs (43 atoms, 24 k-points): 24 s (bands at 36 k-points) and 25 s (bands at 44 k-points) on 16 vCPUs (AMD EPYC).", "r²SCAN+SOC single point with band energies, 2 runs (43 atoms, 24 k-points): 2.1 min (bands at 31 k-points) and 2.4 min (bands at 48 k-points) on 16 vCPUs (Intel Xeon).", "r²SCAN+SOC single point with band energies, 3 runs (43 atoms, 24 k-points, bands at 170 k-points): 2.4 to 5.6 min each on 16 vCPUs (Intel Xeon), summing to 11 min.", "BoltzTraP2, band interpolation and Boltzmann transport, 3 runs (43 atoms, 24 bands): from 27 s (275 irreducible k-points) to 52 s (543 irreducible k-points) on 4 vCPUs (AMD EPYC), summing to 2.2 min.", "Together these used 4.7 vCPU-hours."]}}